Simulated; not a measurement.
{"formula": "Mg2Si5N8", "space_group": "Cc", "property": "piezoelectric response", "method": {"name": "r²SCAN, from the Berry phases and stresses of strained cells, the Born charges and the vibrations at Γ, at 0 K", "program": "dft", "known_error": "In our tests of r²SCAN on three crystals like wurtzite, d₃₃ was 2 to 20% from the measured one, and a soft crystal's coefficients, or those whose electrons' and atoms' parts largely cancel, can be much further off."}, "notes": ["The coefficients are the independent ones of one domain, in Voigt's notation, with x along a and y in the plane of a and b. e is for a held strain, and d for a free crystal.", "The remaining notes are on the crystal's structure and ground state.", "The gap in r²SCAN is typically 20 to 30% too narrow, by our tests."], "values": {"largest_longitudinal_e_C_per_m2": 0.37, "largest_longitudinal_d_pC_per_N": 1.4, "largest_shear_d_pC_per_N": 2.2, "size_of_hydrostatic_d_pC_per_N": 1.0, "largest_longitudinal_g_mV_m_per_N": 16.5, "largest_thickness_coupling_k2_percent": 0.5, "largest_shear_thickness_coupling_k2_percent": 0.6, "largest_clamped_film_e31f_C_per_m2": 0.3, "largest_harvesting_figure_GPa": 1.0, "e_C_per_m2": {"e11": 0.02, "e12": 0.22, "e13": 0.2, "e15": 0.03, "e24": 0.16, "e26": 0.02, "e31": 0.1, "e32": 0.25, "e33": -0.26, "e35": 0.18}, "d_pC_per_N": {"d11": -0.3, "d12": 0.7, "d13": 0.6, "d15": 0.3, "d24": 1.4, "d26": 0.2, "d31": 0.4, "d32": 0.9, "d33": -1.1, "d35": 1.4}, "elastic_constants_GPa": {"C11": 321, "C12": 107, "C13": 89.9, "C22": 313, "C23": 75.8, "C33": 315, "C44": 120, "C55": 111, "C66": 106, "C15": -11.2, "C25": 5.6, "C35": -17.7, "C46": -2.2}}, "structure": {"cell": {"a": 14.104, "b": 5.356, "c": 9.542, "beta": 110.98}, "sites": [["Mg", "4a", 0, 0.2368, 0], ["Mg", "4a", 0.0514, 0.2595, 0.6291], ["Si", "4a", 0.0288, 0.2249, 0.3183], ["Si", "4a", 0.2192, 0.0047, 0.0171], ["Si", "4a", 0.2253, 0.3119, 0.271], ["Si", "4a", 0.3319, 0.1856, 0.823], ["Si", "4a", 0.3348, 0.4938, 0.5812], ["N", "4a", 0.0937, 0.0455, 0.4749], ["N", "4a", 0.1007, 0.3964, 0.2335], ["N", "4a", 0.2461, 0.0152, 0.3549], ["N", "4a", 0.2585, 0.2783, 0.1142], ["N", "4a", 0.2898, 0.2257, 0.6319], ["N", "4a", 0.3165, 0.4858, 0.891], ["N", "4a", 0.4561, 0.0886, 0.8958], ["N", "4a", 0.4628, 0.4819, 0.6742]], "relaxed_in": "r²SCAN", "starting_structure": "a calculated one from the Open Quantum Materials Database"}, "ground_state": {"method": "r²SCAN", "program": "dft", "energy_above_hull_meV_per_atom": 56, "magnetic_order": "none"}, "notes_on_the_results": {"notes": ["The longitudinal e is largest in size along c, which is (x, y, z) = (−0.36, 0.00, 0.93), at −0.37 C/m². Of that, +0.36 comes from the electrons with the atoms held, and −0.73 from the atoms' shifts.", "A plate's most nearly longitudinal thickness vibration has a coupling k² of up to 0.5%, with the plate's normal along c, which is (x, y, z) = (−0.36, 0.00, 0.93). Along it, the static permittivity with the cell held is 9.5, and the stiffness against stretching is 337 GPa. A shear thickness vibration's k² is up to 0.6%, with the normal along (x, y, z) = (0.00, 0.51, 0.86). Its motion is along (x, y, z) = (0.48, 0.77, −0.42), with an e of 0.27 C/m² in size and a stiffness at zero field of 124 GPa. The static permittivity along that normal is 10.2.", "In a film that its substrate holds in the plane, the transverse coefficient e₃₁,f, which is the charge on its faces for a stretch in the plane, is up to 0.30 C/m² in size, with the film's normal along (x, y, z) = (0.04, 0.00, 1.00). With that normal, e₃₁,f is +0.30 C/m² for a stretch along (x, y, z) = (0.00, 1.00, 0.00), against +0.17 for one across that. Of the +0.30, −0.26 comes from the electrons with the atoms held, and +0.56 from the atoms' shifts. The harvesting figure e₃₁,f²/ε is up to 1.0 GPa, with the normal along (x, y, z) = (−0.66, −0.66, 0.35), where e₃₁,f is 0.27 C/m² in size and the film's relative permittivity is 8.2.", "In size, the largest longitudinal d is 1.4 pC/N, along (x, y, z) = (−0.31, 0.00, 0.95). The largest voltage coefficient g of a plate with electrodes on its faces, which is d over the free crystal's permittivity, both along its normal, is 16.5 mV m/N, along c, which is (x, y, z) = (−0.36, 0.00, 0.93). The largest shear coefficient of any cut is 2.2 pC/N in size, with the field along (x, y, z) = (0.07, 0.45, 0.89), and the shear in a plane that contains the field. The hydrostatic coefficient, which is the polarisation that an equal pressure on all sides gives, is 1.0 pC/N in size."]}, "run_times": {"this_property": ["r²SCAN DFPT Γ-point phonons, permittivity and Born charges with their ground state (30 atoms, 30 k-points, further k-points of its own for the field's response): 1.7 min on 16 vCPUs (AMD EPYC).", "r²SCAN single point with Berry-phase polarisation, 9 runs (30 atoms, 75 k-points): 39 to 78 s each on 16 vCPUs (AMD EPYC), summing to 8.3 min.", "Together these used 2.7 vCPU-hours."]}}